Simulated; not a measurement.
{"formula": "BiPS4", "space_group": "Ibca", "property": "point defect", "of": {"defect": "F on S's site", "site": ["S", "16f", 0.0958, 0.1108, 0.4964]}, "method": {"name": "HSE06 supercell at one k-point, with the atoms held where r²SCAN+rVV10 left them after a search in PBEsol, and corrected for its size", "program": "VASP 6.6.1, with our DFT code for the band gap and the permittivities, and pydefect 0.10.1 for the correction", "known_error": "Twenty donors' levels were 0.13 eV from measured ones on average, but the eight deeper than 0.1 eV were 0.3 off and the worst 1.2."}, "notes": ["Only the nearest neighbours are listed, so longer bonds may be left out.", "The remaining notes are on the crystal's structure and ground state.", "Without spin–orbit coupling, the gap in r²SCAN+rVV10 of a compound of Pb, Bi or Po can be far wider than the real one, as it is in PbTe and Bi₂Te₃.", "With spin–orbit coupling a gap in r²SCAN+rVV10 is usually too narrow, so it needn't be nearer the real one than the gap without."], "caution": "Some of these results are doubtful; see the notes after them.", "values": {"host_band_gap_eV": 2.29, "stable_charges": [1, -1], "further_charges_may_be_stable": true, "transition_levels": [{"charges": "+1/-1", "above_valence_band_eV": 2.19, "below_conduction_band_eV": 0.1}]}, "structure": {"cell": {"a": 11.058, "b": 10.6, "c": 19.535}, "sites": [["Bi", "8e", 0, 0.25, 0.1059], ["Bi", "8e", 0, 0.25, 0.3624], ["P", "8c", 0.0366, 0, 0.25], ["P", "8d", 0.25, 0.2814, 0], ["S", "16f", 0.0707, 0.0046, 0.6646], ["S", "16f", 0.0958, 0.1108, 0.4964], ["S", "16f", 0.1409, 0.1584, 0.2578], ["S", "16f", 0.2404, 0.1738, 0.0864]], "relaxed_in": "r²SCAN+rVV10", "starting_structure": "a measured one from the Crystallography Open Database"}, "ground_state": {"method": "r²SCAN+rVV10", "program": "our DFT code", "energy_above_hull_meV_per_atom": 0, "magnetic_order": "none"}, "notes_on_the_results": {"notes": ["Charges from +1 to −1 were calculated, in a supercell of 48 atoms whose images lie 10.6 Å apart. There, at one mean-value k-point, away from Γ, VASP relaxed twelve defect structures with PBEsol, and then, with r²SCAN+rVV10, the best at each charge that the defect held. A relaxation stops, often at its first step in the second functional, once it is predicted to gain under 4 meV more in the first or 8 meV in the second, and that gain is counted. One that runs out of steps may have up to 50 meV left. The size correction (after Kumagai and Oba) uses a static permittivity taken as 25 to 96 by axis. In our DFT code's perturbation theory with r²SCAN a polar vibration is too near zero in frequency to fix the permittivity, and that vibration is taken as real and very soft. Of three sites it is on the one that is lowest at a charge of +1, by 0.15 and 0.21 eV in PBEsol. Its other charges were started only there, and on another site its levels may differ. Of the four sites that S has, only three were calculated.", "VASP then ran HSE06 on three of the defect's structures and on the perfect cell, with the atoms held. Those are the states that were stable in r²SCAN or might become so, and the hybrid hasn't tested any other charge. The valence-band top is the perfect cell's highest level, moved by r²SCAN's step from its k-point to the true top, and the gap of 2.3 eV is HSE06's by our DFT code. These values leave out spin–orbit coupling, which narrows the ground state's gap by 0.38 eV.", "As the Fermi level rises through the gap, the defect's charge goes from +1 to −1. (+1/−1) lies 2.19 eV above the valence-band top and 0.10 eV below the conduction-band bottom. It takes more than one electron at once, but there the charge 0 lies 0.09 eV higher by a hydrogen-like estimate, so near that a negative U isn't shown.", "Counting from the valence-band top, the study from r²SCAN+rVV10's energies, in the same gap, has (+1/−1) at 2.03 eV.", "At a charge of +1, it has 1 P at 1.60 Å, where S had 1 P at 2.05 Å and 1 Bi at 2.81 Å (of which 1 Bi is now 3.63 Å away), and lies 0.6 Å off the site. At a charge of −1, it has 2 Bi at 2.25 to 2.60 Å and 1 P at 2.65 Å, where S had 1 P at 2.05 Å and 1 Bi at 2.81 Å, and lies 1.0 Å off the site, and one P atom has moved 0.7 Å off its site.", "The level (+1/−1) lies so near the conduction-band bottom that the charge −1 may not be stable.", "The remaining notes are on the crystal's structure and ground state.", "An estimate puts this formula's other structure higher. It rests on a stored DFT result in our DFT code's r²SCAN+D4, shifted by a fit to the scale of our DFT code's r²SCAN+rVV10. Only the shift depends on a structure that a learned potential relaxed.", "The ground state's band edges weren't searched for again with spin–orbit coupling, so its gap with that may be too wide."]}, "run_times": {"this_property": ["Our DFT code, r²SCAN single point (48 atoms, 12 k-points): 49 s on 4 vCPUs (AMD EPYC).", "Our DFT code, r²SCAN single point (48 atoms, 32 k-points): 18 s on 16 vCPUs (AMD EPYC).", "Our DFT code, r²SCAN single point with band energies, 4 runs (48 atoms): from 14 s (12 k-points, bands at 4 k-points) to 41 s (12 k-points, bands at 37 k-points) on 16 vCPUs (AMD EPYC), summing to 89 s.", "Our DFT code, HSE06 single point with band energies (48 atoms, 9 k-points, bands at 2 k-points): 4.8 min on 32 vCPUs (AMD EPYC).", "Our DFT code, r²SCAN DFPT Γ-point phonons, permittivity and Born charges with their ground state (48 atoms, 16 k-points, further k-points of its own for the field's response): 6.0 min on 16 vCPUs (AMD EPYC).", "Our DFT code, r²SCAN DFPT Γ-point phonons with their ground state (48 atoms, 72 k-points): 21 min on 16 vCPUs (AMD EPYC).", "pydefect, finite-size charge corrections, 16 runs: 2 to 3 s each on 4 vCPUs (AMD EPYC), summing to 33 s.", "Its runs, timed or not, include those on the perfect crystal, and the semilocal search for the defect's structures."]}}